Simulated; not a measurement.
{"material": "amorphous Si₅₂C₄₈ at 2.343 g/cm³", "family": "covalent amorphous films", "design": {"base": "Si", "second": "C", "second_percent": 48, "third": null, "third_percent": 0, "fourth": null, "fourth_percent": 0, "packing": 91}, "nominal_atomic_percent": {"C": 48.0, "Si": 52.0}, "method": "One cell of this glass, which learned potentials quenched from the melt and DFT then relaxed. One cell's values scatter about the glass's. Springs hindered gas molecules from forming while it was hot, and where there is Si they also hinder any O from bonding to C or H. The density is an input. So fast a quench leaves far more dangling bonds than a real film has, and the composition may really crystallise or unmix. VASP then calculated the cells in r²SCAN+rVV10 at one k-point, without spin. A cell counts as relaxed if no force is over 0.15 eV/Å. A learned potential proposes how the ions follow a strain or a field, and directions in which it slides are pinned. That can leave one cell's modulus a fifth too high. The moduli are Voigt's averages, an upper bound. Neighbours are counted within 0.4 Å of the sum of their covalent radii but not across four-membered rings, and their means are over the atoms other than hydrogen. The mean bond length averages each kind of bond's median, and leaves out bonds to hydrogen. The formation energy is from the elements' crystals and molecules, whose runs had their own cutoff and k-meshes, with no correction. The electrons' responses are plain r²SCAN's. The spectrum is of independent electrons on a finer mesh, with the empty bands raised by HSE06's shift. The index is at 633 nm, from ε∞ in a finite field, with that spectrum's dispersion. A defect's absorption can pull a cell's index below √ε∞.", "check_against_measurements": {"summary": "Against measurements on deposited films, at their measured densities, this method's mean error, and its root-mean-square error in a change, were: Young's modulus 15% high and 31% (9 cases, and 4 with no value); index 31% high and 76% (10 cases, and 7 with no value); dielectric constant κ 4% low and 23% (13 cases, and 1 with no value). Over amorphous materials of all sorts, they were 1% high and 2% for 50 bond lengths, and 1% high and 13% for 53 coordination numbers. The index did no better than predicting no change. No formation energy or thermal conductivity was compared.", "properties": {"Young's modulus": {"bar": "missed, with an error in a change of 31%, against a bar of 22% and 143% for predicting no change", "least_change_taken_as_resolved": "37%"}, "dielectric constant κ": {"bar": "missed, with an error in a change of 23%, against a bar of 15% and 40% for predicting no change", "least_change_taken_as_resolved": "27%"}, "mean bond length": {"bar": "missed, with an error in a change of 2.7% among films, against a bar of 2% and 22% for predicting no change", "least_change_taken_as_resolved": "4%"}, "mean coordination number": {"bar": "missed, with an error in a change of 13% (15% among films), against a bar of 10% and 69% for predicting no change", "least_change_taken_as_resolved": "17%"}}, "failed": {"refractive index": "an error in a change of 76%, against a bar of 3.5% and 18% for predicting no change"}}, "atoms_in_the_cell": {"C": 48, "Si": 52}, "density_g_per_cm3": 2.343, "youngs_modulus_gpa": 191.847, "mean_coordination": 3.74, "mean_bond_length_angstrom": 1.94, "formation_energy_ev_per_atom": 0.351, "pressure_gpa": -7.239, "bulk_modulus_gpa": 110.223, "shear_modulus_gpa": 79.282, "hse06_gap_between_levels_at_gamma_ev": 0.301, "failures": ["It gave no response to a field. Its gap in r²SCAN is under 0.25 eV, which is too narrow for a finite field."], "structure_from_the_learned_potential": {"cubic_cell_side_angstrom": 11.302, "positions_angstrom": {"C": [[4.02, 4.351, 1.238], [5.772, 9.308, 7.368], [10.387, 8.792, 0.001], [1.646, 6.242, 4.334], [2.01, 8.281, 0.593], [10.401, 6.344, 5.378], [0.636, 0.516, 4.632], [10.188, 4.209, 9.574], [2.025, 9.16, 9.091], [10.99, 7.085, 8.58], [11.187, 2.649, 11.173], [0.852, 8.714, 6.165], [0.052, 3.547, 4.757], [9.675, 10.259, 2.725], [1.919, 9.016, 3.08], [10.695, 1.864, 7.288], [2.615, 6.238, 9.927], [7.032, 0.565, 2.885], [8.603, 0.045, 0.476], [0.628, 11.258, 0.997], [4.895, 9.831, 2.356], [3.022, 10.765, 6.643], [1.556, 0.748, 9.042], [6.914, 5.664, 2.244], [7.816, 0.161, 8.252], [8.693, 8.419, 6.994], [9.845, 4.986, 2.462], [2.898, 2.964, 10.473], [10.424, 10.228, 8.693], [7.412, 8.558, 1.479], [8.985, 6.184, 11.262], [1.206, 4.609, 7.289], [4.929, 1.187, 0.711], [4.577, 0.447, 8.936], [7.851, 8.648, 9.647], [5.757, 0.724, 5.934], [1.991, 2.506, 2.177], [3.745, 8.66, 4.84], [10.061, 1.829, 2.608], [4.833, 8.905, 10.586], [6.709, 8.022, 4.453], [2.039, 5.971, 3.056], [3.708, 0.503, 3.744], [2.578, 2.239, 5.684], [10.786, 4.044, 10.942], [8.852, 0.552, 5.28], [7.919, 3.088, 0.609], [4.555, 7.262, 2.145]], "Si": [[1.276, 2.275, 9.857], [7.133, 0.612, 4.761], [2.176, 4.427, 1.976], [8.408, 1.532, 1.695], [3.439, 9.999, 3.497], [5.212, 0.35, 2.415], [1.859, 8.107, 4.708], [10.163, 0.303, 3.863], [7.59, 7.288, 2.988], [5.107, 8.258, 3.703], [0.053, 8.873, 9.412], [7.994, 10.306, 2.067], [9.609, 6.362, 3.782], [2.702, 7.517, 2.145], [5.228, 11.077, 10.574], [2.975, 8.108, 10.319], [9.049, 1.009, 6.981], [1.463, 6.162, 8.432], [2.848, 10.957, 8.524], [2.896, 4.791, 10.985], [7.863, 7.151, 8.315], [8.185, 4.867, 1.269], [0.325, 7.559, 0.484], [9.318, 2.713, 10.511], [6.06, 8.544, 9.147], [4.018, 9.152, 6.571], [10.251, 10.459, 0.946], [0.022, 3.396, 8.264], [3.546, 2.486, 0.879], [9.559, 5.978, 9.429], [2.188, 1.571, 3.853], [5.483, 8.618, 1.106], [1.17, 10.6, 6.11], [6.317, 2.29, 10.974], [7.583, 0.431, 10.204], [0.36, 1.703, 1.434], [4.21, 2.386, 9.188], [3.931, 0.771, 5.619], [10.576, 5.517, 0.792], [7.077, 8.499, 6.117], [0.482, 2.062, 5.688], [8.733, 9.76, 8.388], [0.152, 0.241, 8.032], [6.005, 11.274, 7.594], [10.379, 3.465, 3.331], [2.16, 8.15, 7.506], [0.534, 5.139, 5.483], [5.201, 5.571, 1.929], [8.576, 8.047, 11.299], [10.472, 7.692, 6.668], [1.428, 9.807, 1.53], [2.686, 3.288, 7.146]]}}, "structure_relaxed_by_dft": {"cubic_cell_side_angstrom": 11.302, "positions_angstrom": {"C": [[4.009, 4.354, 1.247], [5.772, 9.326, 7.347], [10.372, 8.765, 0.155], [1.667, 6.247, 4.338], [2.04, 8.297, 0.567], [10.394, 6.356, 5.384], [0.642, 0.526, 4.639], [10.204, 4.219, 9.591], [2.067, 9.146, 9.057], [11.007, 7.071, 8.571], [11.174, 2.631, 11.163], [0.856, 8.718, 6.164], [0.035, 3.558, 4.782], [9.67, 10.291, 2.725], [1.846, 9.017, 3.06], [10.673, 1.859, 7.303], [2.603, 6.242, 9.936], [7.034, 0.588, 2.877], [8.621, 0.063, 0.497], [0.632, 11.262, 0.975], [4.89, 9.833, 2.362], [3.03, 10.792, 6.646], [1.536, 0.714, 9.073], [6.918, 5.666, 2.252], [7.824, 0.145, 8.262], [8.671, 8.403, 7.005], [9.858, 4.994, 2.466], [2.889, 2.965, 10.477], [10.43, 10.185, 8.723], [7.401, 8.571, 1.493], [8.988, 6.175, 11.288], [1.208, 4.604, 7.298], [4.925, 1.183, 0.718], [4.582, 0.44, 8.942], [7.878, 8.625, 9.673], [5.753, 0.752, 5.93], [1.983, 2.508, 2.172], [3.711, 8.691, 4.804], [10.074, 1.843, 2.606], [4.847, 8.902, 10.578], [6.686, 8.042, 4.441], [2.038, 5.956, 3.049], [3.699, 0.518, 3.734], [2.578, 2.266, 5.661], [10.779, 4.028, 10.956], [8.847, 0.522, 5.284], [7.932, 3.087, 0.599], [4.551, 7.264, 2.135]], "Si": [[1.295, 2.252, 9.889], [7.126, 0.603, 4.757], [2.143, 4.43, 1.973], [8.408, 1.551, 1.712], [3.397, 10.02, 3.477], [5.211, 0.353, 2.422], [1.853, 8.12, 4.687], [10.16, 0.328, 3.885], [7.579, 7.302, 2.987], [5.086, 8.311, 3.67], [0.142, 8.839, 9.311], [7.973, 10.323, 2.063], [9.594, 6.358, 3.794], [2.7, 7.517, 2.136], [5.242, 11.041, 10.576], [3.011, 8.094, 10.306], [9.02, 1.018, 6.983], [1.463, 6.172, 8.427], [2.872, 10.942, 8.516], [2.868, 4.797, 11.009], [7.859, 7.135, 8.352], [8.193, 4.872, 1.272], [0.369, 7.537, 0.343], [9.285, 2.68, 10.502], [6.077, 8.501, 9.135], [4.028, 9.167, 6.542], [10.253, 10.474, 0.924], [0.013, 3.376, 8.267], [3.539, 2.483, 0.891], [9.572, 5.998, 9.441], [2.183, 1.578, 3.838], [5.482, 8.613, 1.104], [1.175, 10.608, 6.1], [6.315, 2.286, 10.976], [7.565, 0.409, 10.21], [0.365, 1.699, 1.449], [4.241, 2.392, 9.229], [3.937, 0.78, 5.61], [10.598, 5.514, 0.804], [7.082, 8.554, 6.087], [0.461, 2.059, 5.695], [8.737, 9.731, 8.414], [0.122, 0.213, 8.037], [6.007, 11.256, 7.577], [10.385, 3.479, 3.341], [2.192, 8.135, 7.459], [0.54, 5.158, 5.48], [5.2, 5.572, 1.921], [8.578, 8.035, 0.044], [10.467, 7.712, 6.667], [1.406, 9.772, 1.492], [2.681, 3.314, 7.12]]}}, "run_times": ["melt and quenches on learned NEPs in LAMMPS, and an anneal on PET-MAD-S 1.6, 6 runs (100 atoms): 2,291 to 4,626 s each on 4 vCPUs (AMD EPYC, Intel Xeon).", "r²SCAN+rVV10 relaxation in VASP, 6 runs (100 atoms): 429 to 1,365 s each on 16 vCPUs (AMD EPYC).", "r²SCAN response to a field in VASP, 3 runs (100 atoms): 940 to 1,481 s each on 16 vCPUs (AMD EPYC, Intel Xeon).", "a step, with no result: 10,833 s on 16 vCPUs (AMD EPYC).", "r²SCAN+rVV10 elastic constants in VASP, 6 runs (100 atoms): 565 to 2,413 s each on 16 vCPUs (AMD EPYC, Intel Xeon).", "HSE06 levels in VASP, 4 runs (100 atoms): 91 to 1,479 s each on 16 vCPUs (AMD EPYC, Intel Xeon).", "r²SCAN optical spectrum in VASP, 4 runs (100 atoms): 304 to 652 s each on 16 vCPUs (AMD EPYC).", "r²SCAN+rVV10 force constants in VASP, 2 runs (100 atoms): 458 to 552 s each on 16 vCPUs (Intel Xeon).", "r²SCAN response to a field in VASP, with no result: 96 s on 16 vCPUs (AMD EPYC)."]}